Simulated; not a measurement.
{"material": "A free film of polar orthorhombic (Pmn2₁) HfO2 with (011) faces, 5 layers of cations thick, at -1.5% biaxial strain, bare", "series": ["A free film of polar orthorhombic (Pmn2₁) HfO2 with (011) faces, 5 layers of cations thick, bare. What changes is the strain.", "A free film of HfO2 with faces that come from the fluorite cube's {111}, 5 layers of cations thick, at -1.5% biaxial strain, bare. What changes is the phase and its face."], "method": "Plane-wave PAW DFT in VASP 6.6.1, with static nuclei and a 600 eV cutoff, on a neutral periodic film of Hf20O40 with 14 Å of vacuum and a dipole correction. It was cut from the crystal's r²SCAN+rVV10 structure (indexed on a cell of 3.406, 5.131 and 3.787 Å at 90.0°, 90.0° and 90.0°), with a face of 6.709 × 7.121 Å at 61.9°. Energies are on a 1×2 k-mesh that is shifted off Γ. Levels are on a 2×2 one with Γ, which can miss a band's edge, and so are HSE06's energies, as differences from r²SCAN+rVV10's. One-shot HSE06 is HSE06's energy and levels on r²SCAN+rVV10's orbitals, without self-consistency. There is no vibrational energy, substrate or electrode. The learned potential PET-MAD, with an electrostatic term of ours, relaxed 478 arrangements of a face on 1 cut between the layers of cations, with the inside held, and then 32 whole films. It also relaxed 5 starts made from the forms that like films take at another thickness or strain, in a smaller cell or in a like compound. With steps from PET-MAD, r²SCAN+rVV10 relaxed 4 structures, and this is the lowest. The others ended +0.00, +2.48 and +2.48 eV from it. One that only DFT keeps may have little or no barrier against leaving its phase. No larger cell was searched, and no other phase unless this film or a like one fell into it. Every atom was free, with no symmetry. The other functionals' values are single points on that structure and on its crystal's. By our own marks, a film keeps its phase if at most a twentieth of its middle layers' bonds break, as few are new, and as vectors they lie within 0.35 Å of the crystal's on average. A bond that moves by over 1.2 Å counts as broken.", "known_errors": ["r²SCAN+rVV10's bare surface energies, as means over Wulff shapes, against 17 measured on oxides, nearly all by calorimetry on powders: 28% off on average (our mark is 25%), and 7 are too large in size; the changes between them are 79% off (mark 50%), and 37 of 49 go the right way. This missed our marks. The measurements disagree too: monoclinic ZrO2 has 3.45 J/m² by its heat of solution (Radha et al., 2009), and 1.93 by that of adsorbing water (Drazin and Castro, 2015).", "r²SCAN+rVV10's shifts of the outer atoms, against 18 from diffraction on TiO2, Al2O3, MgO and ZnO: 64% off on average (our mark is 40%), and 12 are too large in size; 16 of 18 have the right sign. This missed our marks.", "The crystals' ionisation energies in HSE06, one-shot or self-consistent, against 9 from photoemission on oxides and GaN: 7% off on average (our mark is 10%), and 3 are too large in size; the changes between them are 71% off (mark 50%), and 24 of 27 go the right way. This missed our marks.", "A search with twice the effort, from another seed, found a lower form, by over 0.02 J/m², in 0 of 40 bare films that keep their phase. The largest gain was 0.00 J/m², or 0% of their mean surface energy.", "The records give the forms so found, but a film with no such start may have missed as much.", "In PBEsol, Quantum ESPRESSO's energies for each area differ from VASP's by 1.1% on average, in 82 of our bare films.", "On average over the 348 of our bare HfO2 films that had both, one-shot HSE06 differs from self-consistent HSE06 by 0.3% in the energy for each area, +0.05 eV (+0.6%) in the ionisation energy and +0.13 eV (+2.5%) in the gap.", "Another code, our DFT code, with its own PAW files, puts the polar, antipolar and tetragonal crystals' r²SCAN+rVV10 energies over the monoclinic's within 2.1 meV per cation of VASP's, and within 3.5%."], "doubts": ["Some of these results are doubtful; see the notes after them."], "thickness_at_the_crystal's_density_nm": 1.55, "r²SCAN+rVV10_phase": "Of the 50 bonds that its middle has as cut, it has broken 4, and it has made 3 new. As vectors they lie 0.66 Å from the crystal's. The coordination there is 6.7. So it has left its phase, as it was cut. Of the compound's crystals that we calculated, each turned and strained to fit, the nearest to its middle is monoclinic (P2₁/c), with the atoms a root-mean-square 0.16 Å off, and the next is tetragonal (P4₂/nmc), at 0.37 Å. That is no close fit.", "energies": {"about": "The film's energy over that of its crystal under the same strain, for the area of its two faces, so it's their mean.", "excess_energy_J_per_m2": {"r²SCAN+rVV10": 1.177, "r²SCAN": 0.872, "PBEsol": 0.839, "LDA": 1.122, "one-shot HSE06": 0.682, "spread_as_percent_of_the_main_value": 42}, "the_compound's_usual_phase": "monoclinic (P2₁/c)", "the_film's_energy_over_that_phase's_crystal_meV_per_cation": {"r²SCAN+rVV10": 438.5, "r²SCAN": 378.8, "PBEsol": 353.0, "LDA": 394.4, "one-shot HSE06": 336.8}, "its_own_crystal's_part_of_that_meV_per_cation": {"r²SCAN+rVV10": 128.8, "r²SCAN": 149.4, "PBEsol": 132.4, "LDA": 99.3, "one-shot HSE06": 157.4}}, "r²SCAN+rVV10_stress": {"about": "The film's stress beyond its crystal's, as the mean of its two faces. It's positive where a face would shrink, and x is along the cell's first axis.", "excess_stress_N_per_m": {"xx": 5.61, "yy": 0.17, "xy": -1.83}, "the_crystal's_own_GPa": {"xx": -5.43, "yy": -7.44, "xy": 0.0}}, "r²SCAN+rVV10_polarisation": {"the_crystal's_bound_charge_by_formal_charges": "1.41 e on each face of the cell (54 μC/cm²), positive on the top"}, "levels_eV": {"the_top's_vacuum_over_the_bottom's": {"r²SCAN+rVV10": 0.0, "r²SCAN": 0.0, "PBEsol": 0.0, "LDA": 0.0}, "about_the_edges": "Against the vacuum beside each face. The film's own edges are its last filled and first empty levels, wherever in the film they lie.", "the_film's_own_edges": {"r²SCAN+rVV10": {"top": {"ionisation_energy": 7.01, "electron_affinity": 2.56}, "bottom": {"ionisation_energy": 7.01, "electron_affinity": 2.56}, "gap": 4.45}, "one-shot HSE06": {"top": {"ionisation_energy": 7.77, "electron_affinity": 2.08}, "bottom": {"ionisation_energy": 7.77, "electron_affinity": 2.08}, "gap": 5.69}}}, "r²SCAN+rVV10_structure": {"about": "Coordinations are Hoppe's effective ones, with their weighted bond lengths. An anion's charge is Bader's, with its hydrogens'. A face's anions are those down to 1.2 Å under its outer layer of cations.", "space_group_within_0.05_A": "P-1", "its_cut_leaves_two_like_faces": false, "the_crystal": {"coordination": 6.8, "bond_A": 2.119, "bader_charge_e": 2.65, "anions": ["4 O on 3 cations at 2.07 Å, -1.31 e", "4 O on 4 cations at 2.18 Å, -1.34 e"]}, "layers_of_cations_from_the_top": {"coordination": [5.9, 6.7, 6.7, 6.7, 5.9], "bond_A": [2.1, 2.111, 2.109, 2.111, 2.1], "bader_charge_e": [2.63, 2.66, 2.65, 2.66, 2.63]}, "spacings_between_them_A": [3.193, 3.198, 3.198, 3.193], "their_changes_from_the_crystal's_percent": [3.3, 3.5, 3.5, 3.3], "each_face's_anions_and_any_foreign_ones_inside": {"top": ["1 O on 2 cations at 1.97 Å, -1.22 e", "4 O on 3 cations at 2.12 Å, -1.33 e", "2 O on 4 cations at 2.18 Å, -1.35 e"], "bottom": ["1 O on 2 cations at 1.97 Å, -1.22 e", "4 O on 3 cations at 2.12 Å, -1.33 e", "2 O on 4 cations at 2.18 Å, -1.35 e"]}, "cell_A": [[6.709, 0.0, 0.0], [3.355, 6.282, 0.0], [0.0, 0.0, 29.2]], "fractional_positions": {"O": "0.0392 0.3052 0.7611; 0.5324 0.4141 0.7473; 0.4985 0.9181 0.7449; 0.0187 0.9479 0.7327; 0.1393 0.5738 0.7150; 0.7056 0.5963 0.6928; 0.6337 0.1193 0.6870; 0.1656 0.1902 0.6777; 0.3367 0.7029 0.6516; 0.8737 0.7834 0.6398; 0.8028 0.2998 0.6345; 0.3535 0.3352 0.6123; 0.4737 0.9469 0.6074; 0.0309 0.9793 0.5842; 0.9533 0.4998 0.5794; 0.4838 0.5845 0.5679; 0.6679 0.0761 0.5418; 0.2003 0.1631 0.5300; 0.1235 0.6795 0.5250; 0.6824 0.7126 0.5024; 0.7976 0.3277 0.4976; 0.3565 0.3607 0.4750; 0.2797 0.8772 0.4700; 0.8120 0.9642 0.4582; 0.9962 0.4557 0.4321; 0.5267 0.5405 0.4205; 0.4491 0.0610 0.4158; 0.0062 0.0934 0.3926; 0.1264 0.7051 0.3877; 0.6771 0.7405 0.3655; 0.6062 0.2569 0.3602; 0.1431 0.3375 0.3484; 0.3143 0.8500 0.3223; 0.8462 0.9209 0.3130; 0.7743 0.4440 0.3072; 0.3405 0.4665 0.2850; 0.4611 0.0924 0.2674; 0.9814 0.1222 0.2551; 0.9474 0.6263 0.2527; 0.4407 0.7352 0.2389", "Hf": "0.3218 0.2563 0.7302; 0.3556 0.7134 0.7199; 0.8524 0.2658 0.7137; 0.8137 0.8154 0.7117; 0.6560 0.6337 0.6207; 0.6790 0.0966 0.6118; 0.1478 0.1883 0.6080; 0.1709 0.6438 0.5976; 0.9808 0.0173 0.5113; 0.0065 0.4700 0.5019; 0.4735 0.5703 0.4981; 0.4992 0.0230 0.4887; 0.3090 0.3965 0.4024; 0.3322 0.8520 0.3920; 0.8009 0.9437 0.3882; 0.8239 0.4066 0.3793; 0.6661 0.2249 0.2883; 0.6274 0.7746 0.2863; 0.1242 0.3269 0.2801; 0.1580 0.7840 0.2698"}}, "notes_on_the_results": {"doubts": ["This film has left the phase that it was cut from, so its values are those of what it became, and its energy for each area isn't that phase's surface energy. "]}, "run_times": ["a crystal's r²SCAN+rVV10 relaxation in VASP, with steps from PET-MAD, 7 runs (12 atoms): 264 to 565 s each on 8 vCPUs (AMD EPYC, Intel Xeon).", "a search of the faces with the learned potential PET-MAD, 2 runs (60 atoms): 391 to 598 s each on 16 vCPUs (AMD EPYC).", "a film's r²SCAN+rVV10 relaxation in VASP, with steps from PET-MAD, 6 runs (60 atoms): 665 to 3,661 s each on 16 vCPUs (AMD EPYC, Intel Xeon).", "relaxations with the learned potential PET-MAD, 2 runs (60 atoms): 44 to 93 s each on 8 vCPUs (Intel Xeon).", "a film's single points in VASP, in r²SCAN+rVV10, r²SCAN, PBEsol and the LDA, with Bader's charges by critic2 (60 atoms): 1,128 s on 16 vCPUs (AMD EPYC).", "a film's one-shot HSE06 single point in VASP, after one in r²SCAN+rVV10 (60 atoms): 1,163 s on 16 vCPUs (AMD EPYC).", "a crystal's single points in VASP, in r²SCAN+rVV10, r²SCAN, PBEsol and the LDA, with Bader's charges by critic2, 3 runs (12 atoms): 158 to 302 s each on 8 vCPUs (AMD EPYC, Intel Xeon).", "a crystal's one-shot HSE06 single point in VASP, after one in r²SCAN+rVV10, 4 runs (12 atoms): 135 to 183 s each on 8 vCPUs (AMD EPYC, Intel Xeon).", "a crystal's r²SCAN+rVV10 relaxation in VASP, with steps from PET-MAD, 3 runs (12 to 24 atoms): 415 to 482 s each on 16 vCPUs (AMD EPYC).", "a crystal's single points in VASP, in r²SCAN+rVV10, r²SCAN, PBEsol and the LDA, with Bader's charges by critic2 (12 atoms): 176 s on 16 vCPUs (AMD EPYC)."]}